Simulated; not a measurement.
{"formula": "WNi9Zn2", "space_group": "P4/mmm", "property": "plasma frequency and Fermi velocity", "method": {"name": "r²SCAN", "program": "The DFT code and BoltzTraP2 26.3.1", "known_error": "In our tests on 28 metals, its plasma frequencies missed the measured ones by 13% in the median and were mostly too high, most of all in the magnets Fe and FeSn, at 1.7 and 2.6 times the measured."}, "notes": ["BoltzTraP2 interpolated the bands from 3510 irreducible k-points. The sums over the Fermi surface are at 300 K, without spin–orbit coupling. The plasma frequency is Drude's, unscreened. All electrons are taken to have one mean free path λ, which isn't calculated. Correlations that make electrons heavier are left out.", "These are the figures of the magnetic order that is given, and can change much with that order.", "The remaining notes are on the crystal's structure and ground state.", "r²SCAN can give a metal moments that are too large, or that the real one lacks, and can choose the wrong order."], "caution": "The crystal's structure or ground state is in some doubt; see the notes after the results.", "values": {"plasma_frequency_eV": 2.46, "rms_fermi_velocity_1e5_m_per_s": 2.36, "resistivity_times_mean_free_path_1e-16_ohm_m2": 23.2, "lowest_plasma_frequency_eV": 1.19, "highest_plasma_frequency_eV": 2.89, "resistivity_times_mean_free_path_along_best_axis_1e-16_ohm_m2": 16.3, "resistivity_times_mean_free_path_along_worst_axis_1e-16_ohm_m2": 140}, "structure": {"cell": {"a": 3.561, "c": 10.596}, "sites": [["W", "1a", 0, 0, 0], ["Ni", "1c", 0.5, 0.5, 0], ["Ni", "2e", 0, 0.5, 0.5], ["Ni", "2h", 0.5, 0.5, 0.3348], ["Ni", "4i", 0, 0.5, 0.1664], ["Zn", "2g", 0, 0, 0.3367]], "relaxed_in": "r²SCAN", "starting_structure": "a calculated one from the Alexandria database"}, "ground_state": {"method": "r²SCAN", "program": "dft", "energy_above_hull_meV_per_atom": 7, "magnetic_order": "antiferromagnetic", "kind_of_order_is_decided_in_this_method": false}, "notes_on_the_results": {"notes": ["The plasma frequency is 2.89 eV in the ab plane and 1.19 along c, with a root mean square of 2.46. On their own k-mesh, these sums have 0.46 states per eV and atom at the Fermi level.", "The resistivity times λ is 16.3 × 10⁻¹⁶ Ω m² in the ab plane and 140 along c, with a harmonic mean of 23.2.", "The remaining notes are on the crystal's structure and ground state.", "The magnetic order is undecided, since the lowest states are too close to rank with confidence."]}, "run_times": {"this_property": ["r²SCAN single point with band energies, 38 runs (24 atoms, 392 k-points, spin-polarised): from 61 s (bands at 45 k-points) to 2.9 min (bands at 219 k-points) on 16 vCPUs, summing to 71 min.", "BoltzTraP2, band interpolation and Boltzmann transport, 5 runs (24 atoms): from 15 s (38 bands, 100 irreducible k-points) to 43 s (38 bands, 1,273 irreducible k-points) on 4 vCPUs (AMD EPYC), summing to 1.9 min.", "BoltzTraP2, band interpolation and Boltzmann transport (24 atoms, 38 bands, 3,510 irreducible k-points): 86 s on 32 vCPUs (AMD EPYC).", "Together these used 20 vCPU-hours."]}}